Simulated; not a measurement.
{"formula": "AlPo", "space_group": "P6_3/mmc", "property": "refractive index and optical absorption", "method": {"name": "r²SCAN with spin–orbit coupling, by independent particles, with the shift that would give HSE06's gap without the coupling, and without excitons, local fields or phonons", "program": "dft", "known_error": "In our tests it missed 15 measured gaps of compounds of Tl, Pb or Bi by 0.4 eV on average, mostly too low, and eight refractive indices were 4% too high."}, "notes": ["Each transition is smeared by 0.1 eV, which limits how well an onset is placed.", "Local fields would lower the index and the absorption most for light polarised perpendicular to its layers. In our tests on four layered semiconductors, that index less the one within the layers was 0.2 to 0.6 too high, so a large birefringence may be half the real one, and a small one many times too small or of the wrong sign.", "The remaining notes are on the crystal's structure and ground state.", "Nearly all the compounds of Po from which the hull is built are copies of like elements' compounds, so a missing competing phase is likelier than usual.", "The ground state's two gaps alone don't show whether spin–orbit coupling has inverted the bands.", "Without spin–orbit coupling, the gap in r²SCAN+rVV10 of a compound of Pb, Bi or Po can be far wider than the real one, as it is in PbTe and Bi₂Te₃.", "With spin–orbit coupling a gap in r²SCAN+rVV10 is usually too narrow, unless the bands are inverted, so it needn't be nearer the real one than the gap without."], "caution": "Some of these results are doubtful; see the notes after them.", "values": {"refractive_index_at_long_wavelengths": 3.12, "electronic_permittivity": 9.75, "refractive_index_at_589_nm": 3.74, "refractive_index_at_589_nm_by_polarisation": {"across c": 3.91, "along c": 3.36}, "birefringence_at_long_wavelengths": 0.288, "birefringence_at_589_nm": 0.55, "abbe_number": null, "onset_of_direct_absorption_at_1_per_μm_eV": 1.24, "onset_above_band_gap_eV": 0.52, "onset_of_direct_absorption_at_10_per_μm_eV": 2.3, "direct_absorption_at_589_nm_per_μm": 5.0, "efficiency_of_an_ideal_solar_cell_0.5_μm_thick_by_direct_absorption_percent": 17.4}, "structure": {"cell": {"a": 4.203, "c": 17.638}, "sites": [["Al", "4f", "1/3", "2/3", 0.1775], ["Po", "4f", "1/3", "2/3", 0.6014]], "relaxed_in": "r²SCAN+rVV10", "starting_structure": "a guess, made by putting other elements into another crystal's structure, with its cell estimated from like compounds, by learned potentials and a fit to DFT's volumes"}, "ground_state": {"method": "r²SCAN+rVV10", "program": "dft", "energy_above_hull_meV_per_atom": 12, "magnetic_order": "none"}, "notes_on_the_results": {"notes": ["Every transition is moved up by 0.14 eV, which without the coupling would make the least direct gap 1.13 eV, as in HSE06. The coupling narrows r²SCAN's least direct gap by 0.32 eV, to 0.67 eV, which the shift makes 0.81 eV. It narrows r²SCAN's band gap by 0.41 eV, and the same change turns the 1.13 eV in HSE06 into 0.72 eV.", "Direct absorption that is under 1 per μm, but can still matter in a thick piece, begins at the least direct gap of 0.81 eV.", "Some polarisation reaches 1 per μm at 0.92 eV, and at 1.28 eV all of them do, a spread of 0.36 eV. By axis, it is first reached at 1.28 eV across c and 0.92 eV along c. In between, the strongest absorption falls back to 1.5 per μm, at 1.18 eV.", "Up to 8 eV, the mean ε₂, smoothed by 0.1 eV, has a peak of 17 at 3.7 eV.", "Light of 589 nm lies above the direct gap, so the index there is the real part of a complex one, which we haven't tested and which can change fast with the wavelength. The mean index rises by 0.5216 from 656 to 486 nm, for an Abbe number of 5.3, which doesn't count, since the crystal absorbs at or near those wavelengths.", "Sunlight (AM1.5G) offers 59.6 mA/cm² above the band gap of 0.72 eV, of which a film 500 nm thick on a mirror, with no reflection at its front, absorbs 43.4 by direct transitions. With only the radiative loss of a perfect absorber with that gap, a film's efficiency would be 17.4%.", "Without the coupling, by the same functional and shift, absorption would reach 1 per μm at 1.84 eV, which is 0.71 eV above its band gap of 1.13 eV; the spread between polarisations would be 0.83 eV; at 589 nm the absorption would be 2.2 per μm and the index 3.50; a film's efficiency would be 20.9%.", "The remaining notes are on the crystal's structure and ground state.", "Another structure of this formula, one built by analogy with a form of GaTe, in space group C2/m, lies 7 meV per atom below the crystal."]}, "run_times": {"this_property": ["r²SCAN single point, 2 runs (8 atoms): 4 s (72 k-points) and 5 s (243 k-points) on 4 vCPUs (AMD EPYC).", "r²SCAN single point with band energies, 2 runs (8 atoms, 128 k-points): 6 s (bands at 13 k-points) and 23 s (bands at 67 k-points) on 4 vCPUs.", "HSE06 single point with band energies (8 atoms, 98 k-points, bands at 4 k-points): 48 s on 16 vCPUs (Intel Xeon).", "r²SCAN+SOC single point with band energies (8 atoms, 98 k-points, with a search for the band edges over many further k-points): 4.1 min on 16 vCPUs (Intel Xeon).", "r²SCAN+SOC ground state and band symmetries (8 atoms, 72 k-points): 38 s on 16 vCPUs (Intel Xeon).", "r²SCAN+SOC single point with independent-particle optics (8 atoms, 128 k-points, 8,192-point k-mesh for the optics, 94 empty bands): 22 min on 32 vCPUs (Intel Xeon).", "r²SCAN single point with independent-particle optics (8 atoms, 128 k-points, 8,192-point k-mesh for the optics, 47 empty bands): 2.9 min on 16 vCPUs (Intel Xeon).", "r²SCAN single point with independent-particle optics (8 atoms, 162 k-points, 47 empty bands, k·p interpolation between the k-points): 5.8 min on 4 vCPUs (Intel Xeon).", "Together these used 14 vCPU-hours."]}}